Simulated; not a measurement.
{"formula": "Ca2MgNi3As4", "space_group": "P-4m2", "property": "relaxed structure and formation energy", "method": {"name": "r²SCAN", "program": "dft", "known_error": "On compounds other than oxides and halides in our tests, it missed measured formation enthalpies by 0.06 eV per atom and volumes by 1.6% on average. Its competing phases and elements may have used any of our builds. Put on one zero, their energies agreed within 0.13 meV per atom in nine of ten, but about one magnetic run in fifty ended in another state."}, "notes": ["A learned potential took the relaxation's first steps, and DFT finished it. No distortion of lower symmetry was looked for, except any that an order of spins or orbitals brings, so the crystal may be unstable against one.", "The hull is built from a list of measured and predicted phases of these elements, in the same method. Most of those were relaxed by a learned potential and then loosely by DFT, which in a few left the potential's cell as it was.", "In our tests the cohesive energies of 22 transition metals missed by 0.4 eV per atom on average, and a compound carries its elements' errors in proportion.", "The states at the Fermi level are averaged over about 0.1 eV.", "A label such as Ni1 counts that element's sites, in the structure's order.", "Our list of phases has no other structure of this formula, so none was compared."], "values": {"formation_energy_eV_per_atom": -0.747, "energy_above_hull_meV_per_atom": 81, "cohesive_energy_eV_per_atom": 3.88, "band_gap_eV": 0.0, "states_at_fermi_level_per_eV_per_atom": 0.35, "unenhanced_sommerfeld_coefficient_mJ_per_K2_per_mol_of_atoms": 0.83, "density_g_per_cm3": 5.54, "volume_Å3_per_atom": 17.38, "magnetic_order": "none", "dimensions_of_bonding": 3, "is_polar": false, "nearest_neighbours_Å": {"Ni–As": 2.37, "Mg–As": 2.57, "Ca–As": 3.14}, "neighbours": {"Ca": "8 As (4 at 3.14 and 4 at 3.16 Å)", "Mg": "4 As at 2.57 Å and 4 Ni at 2.94 Å [MgAs₄ tetrahedron]", "Ni1": "4 As at 2.57 Å and 4 Mg at 2.94 Å [NiAs₄ tetrahedron]", "Ni2": "5 As at 2.37 Å [distorted NiAs₅ square pyramid]", "As1 and As2": "4 Ni at 2.37 Å and 4 Ca at 3.14 Å", "As3": "3 Ni (1 at 2.37 and 2 at 2.57 Å), 2 Mg at 2.57 Å and 4 Ca at 3.16 Å"}, "shortest_distances_of_other_pairs_Å": {"Ca–Ni": 3.18, "Ca–Mg": 3.38, "Ni–Ni": 3.72}, "lowest_mixture_of_other_formulas": [{"formula": "CaNi2As2", "space_group": "I4/mmm", "share_of_atoms": 0.75, "formation_energy_eV_per_atom": -0.726, "structure_is_from": "the Materials Project"}, {"formula": "CaMg2As2", "space_group": "P-3m1", "share_of_atoms": 0.25, "formation_energy_eV_per_atom": -1.137, "structure_is_from": "the Materials Project"}], "energy_above_that_mixture_meV_per_atom": 81}, "structure": {"cell": {"a": 4.161, "c": 10.041}, "sites": [["Ca", "2g", 0, 0.5, 0.2656], ["Mg", "1a", 0, 0, 0], ["Ni", "1b", 0.5, 0.5, 0], ["Ni", "2g", 0, 0.5, 0.6134], ["As", "1c", 0.5, 0.5, 0.5], ["As", "1d", 0, 0, 0.5], ["As", "2g", 0, 0.5, 0.8494]], "relaxed_in": "r²SCAN", "before_relaxation": {"source": "a calculated one from the Alexandria database", "space_group": "P-4m2", "cell": {"a": 4.184, "c": 10.173}, "sites": [["Ca", "2g", 0, 0.5, 0.2642], ["Mg", "1a", 0, 0, 0], ["Ni", "1b", 0.5, 0.5, 0], ["Ni", "2g", 0, 0.5, 0.6163], ["As", "1c", 0.5, 0.5, 0.5], ["As", "1d", 0, 0, 0.5], ["As", "2g", 0, 0.5, 0.8496]]}}, "notes_on_the_results": {"notes": ["Through its 8 As, Ca shares faces with 4 Ca and 5 Ni, edges with 4 Ca, 2 Mg and 2 Ni, and corners with 4 Ca, 4 Mg and 8 Ni. Through its 4 As, Mg shares edges with 4 Ca and 4 Ni, and corners with 8 Ca, 4 Mg (Mg–As–Mg 108°) and 4 Ni. Through its 4 As, Ni1 shares edges with 4 Ca and 4 Mg, and corners with 8 Ca and 8 Ni (Ni–As–Ni 108 to 126°). Through its 5 As, Ni2 shares faces with 5 Ca, edges with 4 Ni, and corners with 4 Ca, 2 Mg and 6 Ni (Ni–As–Ni 123 to 126°).", "The formation energy is relative to fcc Ca, hcp Mg, ferromagnetic fcc Ni and black As (not its usual form).", "No lower state came from starting with parallel or opposed spins."]}, "run_times": {"relaxation_and_ground_state": ["The learned potential PET-OMat, first guess at the structure, which DFT may not use (10 atoms): 6 s on 4 vCPUs (AMD EPYC).", "r²SCAN single point, 9 runs: from 13 s (10 atoms, 196 k-points, light settings) to 76 s (10 atoms, 486 k-points) on 4 vCPUs, summing to 5.3 min.", "r²SCAN single point, 2 runs (20 atoms, spin-polarised, light settings): 17 s (100 k-points) and 37 s (128 k-points) on 16 vCPUs (AMD EPYC).", "r²SCAN relaxation (10 atoms, 256 k-points, 5 steps): 14 s on 16 vCPUs (AMD EPYC).", "r²SCAN single point with band energies (10 atoms, 256 k-points, bands at 126 k-points): 16 s on 16 vCPUs (AMD EPYC).", "Together these used 44 vCPU-minutes."]}}